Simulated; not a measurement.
{"formula": "Hg2OCl", "space_group": "C2/c", "property": "Seebeck coefficient against doping and temperature", "of": {"carriers": "holes"}, "method": {"name": "Boltzmann equation at a constant relaxation time, on r²SCAN's bands with spin–orbit coupling", "program": "The DFT code and BoltzTraP2 26.3.1", "known_error": "In our only tests with gaps over 1 eV in r²SCAN, on three oxides and TiCoSb, whose gaps reach 2.2 eV, it fell short of all 14 measured coefficients, typically by a third. Our checks add no k-points between the lines that a note describes, so a value can occasionally be off by several times what they show, above all where many bands cross near an edge, as in a supercell."}, "notes": ["Each mass is that of one parabolic band with as many holes and the same conductivity or Seebeck coefficient.", "The values without an axis are for grains of all orientations side by side. In so low a symmetry the axes are the conductivity's principal ones, which are found anew at each doping and temperature.", "While one sign of carrier conducts, the coefficient depends on how the relaxation time changes with energy, and not on its length. The second set of values has scattering in proportion to the density of states, which in doped crystals missed measurements by more, nearly always falling short, and sometimes had the wrong sign.", "The highest power factor is sought among the dopings of 10¹⁷ to 10²¹ per cm³ that give the coefficient the carriers' own sign, and leave the Fermi level within 0.5 eV of the gap.", "Doping only moves the Fermi level in the static crystal's bands, which is crude at 10²¹ per cm³. Phonon drag and polarons are left out, and whether the crystal can be so doped or so heated isn't calculated.", "The remaining notes are on the crystal's structure and ground state.", "The gap in r²SCAN is typically 20 to 30% too narrow, by our tests."], "caution": "The crystal's structure or ground state is in some doubt; see the notes after the results.", "values": {"net_doping_per_cm3": [1e+18, 1e+19, 1e+20, 1e+21], "seebeck_coefficient_microvolt_per_K": {"300 K": [614, 418, 232, 89], "600 K": [713, 515, 319, 134], "900 K": [756, 557, 359, 166]}, "seebeck_coefficient_with_scattering_by_density_of_states_microvolt_per_K": {"300 K": [534, 337, 151, 56], "600 K": [648, 450, 257, 101], "900 K": [707, 509, 312, 130]}, "seebeck_coefficient_by_axis_microvolt_per_K": {"best conducting": {"300 K": [614, 417, 231, 93], "600 K": [717, 519, 323, 138], "900 K": [758, 560, 362, 168]}, "second": {"300 K": [616, 419, 233, 83], "600 K": [706, 508, 312, 124], "900 K": [746, 547, 349, 154]}, "third": {"300 K": [612, 415, 231, 94], "600 K": [722, 523, 328, 146], "900 K": [771, 572, 375, 185]}}, "conductivity_over_relaxation_time_1e18_per_ohm_m_s": {"300 K": [0.02, 0.2, 1.9, 15], "600 K": [0.015, 0.15, 1.5, 13], "900 K": [0.012, 0.12, 1.2, 10]}, "conductivity_over_relaxation_time_by_axis_1e18_per_ohm_m_s": {"best conducting": {"300 K": [0.025, 0.25, 2.4, 19], "600 K": [0.019, 0.19, 1.9, 16], "900 K": [0.016, 0.16, 1.5, 14]}, "second": {"300 K": [0.025, 0.25, 2.4, 18], "600 K": [0.018, 0.18, 1.8, 15], "900 K": [0.014, 0.14, 1.4, 12]}, "third": {"300 K": [0.0096, 0.096, 0.91, 7.0], "600 K": [0.0074, 0.074, 0.73, 6.3], "900 K": [0.0063, 0.063, 0.62, 5.6]}}, "undoped_seebeck_coefficient_microvolt_per_K": {"900 K": null}, "undoped_seebeck_coefficient_with_scattering_by_density_of_states_microvolt_per_K": {"900 K": null}, "undoped_seebeck_coefficient_by_axis_microvolt_per_K": {"best conducting": {"900 K": null}, "second": {"900 K": null}, "third": {"900 K": null}}, "undoped_conductivity_over_relaxation_time_1e18_per_ohm_m_s": {"900 K": null}, "undoped_conductivity_over_relaxation_time_by_axis_1e18_per_ohm_m_s": {"best conducting": {"900 K": null}, "second": {"900 K": null}, "third": {"900 K": null}}, "undoped_carriers_of_each_sign_per_cm3": {"900 K": 940000000000000.0}, "fermi_level_below_the_valence_band_top_eV": {"300 K": [-0.12, -0.06, 0.01, 0.11], "600 K": [-0.3, -0.18, -0.06, 0.09], "900 K": [-0.51, -0.33, -0.15, 0.05]}, "conductivity_mass_in_electron_masses": {"300 K": [1.4, 1.4, 1.5, 1.9], "600 K": [1.9, 1.9, 1.9, 2.3], "900 K": [2.3, 2.3, 2.4, 2.7]}, "seebeck_mass_in_electron_masses": {"300 K": [2.6, 2.6, 2.7, 3.1], "600 K": [2.7, 2.7, 2.8, 2.6], "900 K": [2.5, 2.5, 2.5, 2.4]}, "highest_power_factor_over_relaxation_time_1e10_W_per_m_K2_s": {"300 K": 14, "600 K": 24, "900 K": 29}, "doping_at_that_power_factor_per_cm3": {"300 K": 5e+20, "600 K": 6e+20, "900 K": 8e+20}, "seebeck_coefficient_at_that_power_factor_microvolt_per_K": {"300 K": 131, "600 K": 176, "900 K": 185}, "gap_of_these_bands_eV": 2.08}, "structure": {"cell": {"a": 12.034, "b": 5.957, "c": 9.612, "beta": 105.44}, "sites": [["Hg", "4c", 0.25, 0.25, 0], ["Hg", "4e", 0, 0.5907, 0.25], ["Hg", "8f", 0.0493, 0.1928, 0.3956], ["O", "8f", 0.0792, 0.1769, 0.9385], ["Cl", "8f", 0.1924, 0.2882, 0.6435]], "relaxed_in": "r²SCAN", "starting_structure": "a measured one from the Crystallography Open Database"}, "ground_state": {"method": "r²SCAN", "program": "dft", "energy_above_hull_meV_per_atom": 4, "magnetic_order": "none"}, "notes_on_the_results": {"notes": ["The bands have a gap of 2.08 eV, against a gap of 2.08 eV without spin–orbit coupling.", "Within 0.3 eV of their top, the valence bands have maxima at a point near k = (0.01, 0.6, 0) (2 valleys). Here k is in the reciprocal axes of the conventional cell. Valleys with a barrier of under 15 meV between them count as one. Where two bands cross, the interpolation can make the crossing look like a valley.", "The sums count the calculated bands' states within 1.2 eV of the band edges, with BoltzTraP2's limit on the Fermi function's argument (fd._FD_XMAX) set to 60. For the second set, our script finds the mean squared velocity at each energy in bins of 0.005 meV, on up to eight randomly shifted k-meshes.", "BoltzTraP2 interpolated the bands from 2,077 k-points that symmetry leaves distinct, and misses further points near the edges by about 1 meV. The crystal's lattice planes lie up to 9.3 Å apart, so each k-point near a band edge was put on a line of 16 across the zone, at right angles to those planes. As a check, the sums were repeated with lines of half as many, and with a Fourier series that is smoother from one line to the next, each time with other random shifts. That changes the given tables of Seebeck coefficients and conductivities by 2% or less, with a coefficient's size taken as at least 86 μV/K and at most 500. Any that it changes by over 5%, or doesn't give, is null, as is an axis's coefficient wherever its conductivity is. So is any mass or power factor that rests on one, or itself changes by over 10%, or whose best doping isn't settled.", "The undoped values hang on the gap, and the coefficient above all on the assumption that electrons and holes have the same relaxation time. At 900 K they hold only for a perfect crystal, since a real one's defects can outnumber so few carriers. At 300 and 600 K so few carriers cross the gap that they aren't given.", "The remaining notes are on the crystal's structure and ground state.", "Only estimates put some other structures of this formula higher, so one may still be lower. They rest partly on a stored DFT result in the DFT code's r²SCAN+rVV10, shifted by a fit to the scale of the DFT code's r²SCAN, and partly on a structure that a learned potential relaxed, and DFT didn't."]}, "run_times": {"this_property": ["r²SCAN+SOC single point with band energies, 6 runs (16 atoms, 30 k-points): from 21 s (bands at 24 k-points) to 2.2 min (bands at 130 k-points) on 16 vCPUs, summing to 7.3 min.", "r²SCAN+SOC single point with band energies, 9 runs (16 atoms, 30 k-points, bands at 174 k-points): 1.8 to 6.5 min each on 16 vCPUs (Intel Xeon), summing to 35 min.", "BoltzTraP2, band interpolation and Boltzmann transport, 3 runs (16 atoms, 13 bands): from 41 s (1,132 irreducible k-points) to 70 s (2,077 irreducible k-points) on 4 vCPUs (AMD EPYC), summing to 2.6 min.", "BoltzTraP2, band interpolation and search for valleys (16 atoms, 13 bands, 517 irreducible k-points): 15 s on 4 vCPUs (AMD EPYC).", "Together these used 11 vCPU-hours."]}}